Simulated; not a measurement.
{"formula": "PbTiO3", "space_group": "R-3", "property": "refractive index and optical absorption", "method": {"name": "r²SCAN with spin–orbit coupling, by independent particles, with the shift that would give HSE06's gap without the coupling, and without excitons, local fields or phonons", "program": "dft", "known_error": "In our tests it missed 15 measured gaps of compounds of Tl, Pb or Bi by 0.4 eV on average, mostly too low, and eight refractive indices were 4% too high."}, "notes": ["Each transition is smeared by 0.1 eV, which limits how well an onset is placed.", "Local fields would lower the index and the absorption most for light polarised perpendicular to its layers. In our tests on four layered semiconductors, that index less the one within the layers was 0.2 to 0.6 too high, so a large birefringence may be half the real one, and a small one many times too small or of the wrong sign.", "The onsets share the error of HSE06's gap. In our tests on 25 oxides of early transition metals to which it gave 2 to 4 eV, HSE06 missed the measured gap, mostly an edge of absorption, by 0.4 eV on average, and was usually too wide.", "The remaining notes are on the crystal's structure and ground state.", "The gap in r²SCAN is typically 20 to 30% too narrow, by our tests."], "caution": "The crystal's structure or ground state is in some doubt; see the notes after the results.", "values": {"refractive_index_at_long_wavelengths": 2.21, "electronic_permittivity": 4.86, "refractive_index_at_589_nm": 2.3, "refractive_index_at_589_nm_by_polarisation": {"across c": 2.34, "along c": 2.24}, "birefringence_at_long_wavelengths": 0.088, "birefringence_at_589_nm": 0.098, "abbe_number": 16, "onset_of_direct_absorption_at_1_per_μm_eV": 3.65, "onset_above_band_gap_eV": 0.57, "onset_of_direct_absorption_at_10_per_μm_eV": 4.26, "direct_absorption_at_589_nm_per_μm": 0, "efficiency_of_an_ideal_solar_cell_0.5_μm_thick_by_direct_absorption_percent": 0.6}, "measured": ["Measured on PbTiO3 (P4mm): electronic permittivity 7 (300 K).", "Measured on PbTiO3 (P4mm): electronic permittivity 6.25.", "Measured on PbTiO3 (tetragonal, P4mm): refractive index 2.75 (at 589 nm).", "Measured on PbTiO3 (P4mm): refractive index 2.793 (at 488 nm, in the basal plane, 298 K).", "Measured on PbTiO3 (P4mm): refractive index 2.6594 (at 632.8 nm, along c, 298 K).", "Measured on PbTiO3 (P4mm): refractive index 2.6676 (at 632.8 nm, in the basal plane, 298 K).", "Measured on PbTiO3 (P4mm): refractive index 2.5623 (at 1152 nm, along c, 298 K).", "Measured on PbTiO3 (P4mm): refractive index 2.52 (along c, n_infinity, electronic long-wavelength limit)."], "structure": {"cell": {"a": 5.164, "c": 21.246}, "sites": [["Pb", "6c", 0, 0, 0.1052], ["Ti", "6c", 0, 0, 0.3327], ["O", "18f", 0, 0.3693, 0.9495]], "relaxed_in": "r²SCAN", "starting_structure": "a calculated one from the Open Quantum Materials Database"}, "ground_state": {"method": "r²SCAN", "program": "dft", "energy_above_hull_meV_per_atom": 20, "magnetic_order": "none"}, "notes_on_the_results": {"notes": ["Every transition is moved up by 0.85 eV, which without the coupling would make the least direct gap 3.78 eV, as in HSE06. The coupling narrows r²SCAN's least direct gap by 0.24 eV, to 2.70 eV, which the shift makes 3.54 eV. It narrows r²SCAN's band gap by 0.08 eV, and the same change turns the 3.16 eV in HSE06 into 3.07 eV.", "Some polarisation reaches 1 per μm at 3.60 eV, and at 4.06 eV all of them do, a spread of 0.46 eV. By axis, it is first reached at 3.60 eV across c and 4.06 eV along c.", "Up to 11 eV, the mean ε₂, smoothed by 0.1 eV, has peaks of 8.5 at 5.3 eV and 5.7 at 8.6 eV.", "Sunlight (AM1.5G) offers 1.5 mA/cm² above the band gap of 3.07 eV, of which a film 500 nm thick on a mirror, with no reflection at its front, absorbs 0.3 by direct transitions. With only the radiative loss of a perfect absorber with that gap, a film's efficiency would be 0.6%. With so indirect a gap a real film also absorbs with a phonon's help, as silicon does, and could be far more efficient.", "Without the coupling, by the same functional and shift, absorption would reach 1 per μm at 3.84 eV, which is 0.68 eV above its band gap of 3.16 eV; the spread between polarisations would be 0.46 eV; the index at 589 nm would be 2.28; the Abbe number would be 17.6; a film's efficiency would be 0.2%.", "The remaining notes are on the crystal's structure and ground state.", "The crystal's relaxation moved far from the starting structure.", "The crystal lies 20 meV per atom above another structure of this formula, a measured one (COD 2107521) in space group P4mm."]}, "run_times": {"this_property": ["r²SCAN single point, 2 runs (10 atoms): 5 s (81 k-points) and 9 s (245 k-points) on 4 vCPUs (AMD EPYC).", "HSE06 single point with band energies (10 atoms, 81 k-points, bands at 3 k-points): 16 s on 16 vCPUs (AMD EPYC).", "r²SCAN+SOC single point with band energies (10 atoms, 81 k-points, with a search for the band edges over many further k-points): 11 s on 16 vCPUs (AMD EPYC).", "r²SCAN+SOC single point with independent-particle optics (10 atoms, 81 k-points, 5,184-point k-mesh for the optics, 176 bands): 8.3 min on 16 vCPUs (AMD EPYC).", "r²SCAN single point with independent-particle optics (10 atoms, 81 k-points, 5,184-point k-mesh for the optics, 88 bands): 45 s on 16 vCPUs (AMD EPYC).", "r²SCAN single point with independent-particle optics (10 atoms, 108 k-points, 88 bands, k·p interpolation between the k-points): 42 s on 4 vCPUs (AMD EPYC).", "Together these used 2.6 vCPU-hours."]}}